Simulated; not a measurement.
{"formula": "IrF3", "space_group": "R-3c", "property": "point defect", "of": {"defect": "Ir vacancy"}, "method": {"name": "r²SCAN supercell at one k-point, searched from several starting structures in PBEsol, corrected for its size, and set against HSE06's band edges", "program": "VASP 6.6.1, with our DFT code for the band edges and the permittivity, and pydefect 0.10.1 for the correction"}, "notes": ["Charges from +1 to −3 were calculated, in a supercell of 64 atoms whose images lie 9.9 Å apart. There, at one mean-value k-point, away from Γ, VASP relaxed 28 defect structures with PBEsol, and then, with r²SCAN, the best at each charge that the defect held. A relaxation stops, often at its first step in the second functional, once it is predicted to gain under 4 meV more in the first or 8 meV in the second, and that gain is counted. One that runs out of steps may have up to 50 meV left. The size correction (after Kumagai and Oba) uses a static permittivity of 5.6 to 6.2 by axis.", "At a charge of −1 or above, the vacancy's holes can bond the anions around it in many ways. So further starting structures brought those anions together, or moved one towards the empty site. The most promising new structures, if any, were also relaxed in r²SCAN, and count where it finds them clearly lower. A still lower one isn't ruled out. This method has missed carriers that trap themselves on low-spin Co in its oxides, so it may miss one on Ir here, and a level near a band edge may in truth be deeper.", "The remaining notes are on the crystal's structure and ground state.", "In our tests on compounds of Rh, Ir, Pd, Pt or Au with oxygen or a halogen, the gap in r²SCAN was typically 30 to 50% narrower than HSE06's, which may itself be too wide."], "caution": "Some of these results are doubtful; see the notes after them.", "structure": {"cell": {"a": 4.94, "c": 13.723}, "sites": [["Ir", "6b", 0, 0, 0], ["F", "18e", 0.3301, 0, 0.25]], "relaxed_in": "r²SCAN", "starting_structure": "a measured one from the Crystallography Open Database"}, "values": {"host_band_gap_eV": 3.23, "stable_charges": null, "transition_levels": [{"charges": "0/-1", "above_valence_band_eV": null, "below_conduction_band_eV": null}, {"charges": "-1/-2", "above_valence_band_eV": null, "below_conduction_band_eV": null}, {"charges": "-2/-3", "above_valence_band_eV": null, "below_conduction_band_eV": null}], "formation_energy_with_fermi_level_at_valence_band_top_eV": {"0": null, "-1": null, "-2": null, "-3": 6.93}, "formation_energy_with_fermi_level_in_mid_gap_eV": null, "growth_for_these_energies": {"favours_the_defect": "most", "chemical_potentials_from_elements_at_0_K_eV": {"Ir": -0.84}, "in_equilibrium_with": ["solid IrF₆ from the Materials Project"]}, "opposite_growth": {"chemical_potentials_from_elements_at_0_K_eV": {"Ir": 0.0}, "in_equilibrium_with": ["elemental Ir"], "adds_to_formation_energy_eV": 0.84}, "unpaired_electrons": {"0": 3, "-1": 2, "-2": 1, "-3": 0}}, "ground_state": {"method": "r²SCAN", "program": "our DFT code", "energy_above_hull_meV_per_atom": 0, "magnetic_order": "none"}, "notes_on_the_results": {"notes": ["Aligned by the mean electrostatic potential, HSE06's valence-band top lies 1.04 eV below r²SCAN's, and its conduction-band bottom 0.59 eV above r²SCAN's, whose gap is 1.59 eV with the supercell's settings. These values leave out spin–orbit coupling, which narrows the ground state's gap by 0.08 eV. Unless it is said below, a deep level stays put while those edges move, so its depth changes by that edge's shift.", "It isn't clear whether one of its orbitals shifts with a band edge from r²SCAN to HSE06, which leaves its donor level, its acceptor level, its formation energy, its level (−1/−2) and its level (−2/−3) unsettled.", "At a charge of −3, its 6 nearest F (at first 2.01 Å away) move about 0.15 Å outwards. At a charge of −2, with one unpaired electron and 67% of the atoms' spin on seven Ir, its 6 nearest F (at first 2.01 Å away) move about 0.15 Å outwards. At a charge of −1, with two unpaired electrons and 65% of the atoms' spin on seven Ir, its 6 nearest F (at first 2.01 Å away) move about 0.1 Å outwards. At a charge of +1, with four unpaired electrons and 58% of the atoms' spin on six Ir, its 6 nearest F (at first 2.01 Å away) move about 0.1 Å outwards.", "At a charge of −2 the defect can capture a hole from the valence-band top, which frees 1.95 eV. Its luminescence isn't settled, since its level (−1/−2) turns on whether one of its orbitals moves with a band edge, which is in doubt, so these numbers are only for information. The atoms then move, by 0.7 amu^½ Å in mass-weighted distance, and give 0.10 eV to phonons, so the emission peaks at 1.85 eV. Of that relaxation, 0.07 eV is the correction for the cell's size, mostly for the ions' polarisation beyond it. The motion and its forces are only those within the cell. They relax too little within the cell for the phonons' energy to be told from noise, but by a classical estimate the band is 0.17 eV wide at half its height at 300 K. As it came, that energy is 40 meV, for a Huang–Rhys factor of 2.5, which is only for information. The two states' parabolas cross 8.4 eV up, which is the classical barrier to capture without light. Any error in HSE06's gap passes into these energies.", "The energy at a charge of +1 turns on whether one of its orbitals shifts with a band edge from r²SCAN to HSE06, so neither that nor its levels are settled. The charge 0 misses being stable by 0.73 eV. But its hole is taken to move with the valence-band top from r²SCAN to HSE06, which adds 1.04 eV, while those at +1 aren't, in much the same structure. So it may be stable, and its energy and levels aren't settled. Whether a charge more positive than 0 is stable isn't known, since that turns on an energy that this method can't give.", "These numbers aren't settled, and are only for information. The charges that came out stable are +1, −1, −2 and −3. With the Fermi level at the valence-band top, the formation energy came out at 0.47 eV at a charge of +1, 2.25 eV at 0, 2.57 eV at −1 and 4.52 eV at −2. Counted from the valence-band top, the runs put the level (+1/−1) at 1.05 eV, the level (−1/−2) at 1.95 eV and the level (−2/−3) at 2.41 eV. In mid-gap the formation energy came out at 0.96 eV.", "F₂ is taken as no richer than at 1000 K and 1 bar, and all else is at 0 K. With the Fermi level less than 0.92 eV below the conduction-band bottom its energy is below zero, so it would form until it had pushed the Fermi level back.", "The size correction reaches 3.8 eV, so the energy at a charge of −2 and −3 is less sure. Its structure at a charge of 0 isn't described here, and may differ by bonds that are broken or made. Each charge's spin was chosen at a k-point that splits degenerate levels, and in PBEsol unless another came close there, so a higher one may be the true one. In such a compound of Ir, HSE06's gap may be too wide as well as too narrow, and the levels' depths err with it. The edges' error also passes into the formation energies of charged states, and of those with a shallow or localised carrier."], "on_the_method": {"known_error": "This sort of defect wasn't checked systematically, but donors' levels deeper than 0.1 eV were 0.4 eV from measured ones on average, and anion vacancies' 0.6 eV; formation energies were 0.5 eV off for Schottky and Frenkel pairs, nearly all in halides, and a like calculation of neutral oxygen vacancies was 0.8 eV off."}}, "run_times": {"this_property": ["Our DFT code, r²SCAN single point (8 atoms, 100 k-points): 5 s on 4 vCPUs (AMD EPYC).", "Our DFT code, HSE06 single point with band energies (8 atoms, 100 k-points, bands at 1 k-point): 19 s on 16 vCPUs (AMD EPYC).", "Our DFT code, r²SCAN single point with band energies (8 atoms, 6×6×6 k-mesh, bands at 4 k-points): 7 s on 4 vCPUs (AMD EPYC).", "Our DFT code, r²SCAN DFPT Γ-point phonons, permittivity and Born charges with their ground state (8 atoms, 196 k-points, further k-points of its own for the field's response): 24 s on 16 vCPUs (Intel Xeon).", "pydefect, finite-size charge corrections, 37 runs: 2 to 4 s each on 4 vCPUs (AMD EPYC), summing to 90 s.", "Its runs, timed or not, include those on the perfect crystal, and any on an element, but not those behind its hull of competing phases."]}}